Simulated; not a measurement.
{"formula": "FeNi12Al3", "space_group": "P4/mmm", "property": "magnetocrystalline anisotropy and orbital moments", "method": {"name": "r²SCAN with spin–orbit coupling, in the projected form, by second variation, summed by tetrahedra", "program": "dft", "known_error": "On 20 ferromagnetic metals in our tests, given their measured structures and orders, it had the measured easy direction for 16 and the anisotropy constant within a factor of two for 10, but another order can reverse its sign. r²SCAN has no unique form for spins that can tilt. On 60 random magnets with small cells, in the DFT code but with smearing, older PAW data and coarser k-meshes, the spin–orbit part in its multicollinear form, which we trust less, differed from the projected form's by a median of 21%, and had the other sign for 6. In the projected form, second variation came within 10% of self-consistent runs for 56 of the 58 of those that had both."}, "notes": ["The anisotropy is for 0 K, and includes the dipolar energy. We haven't tested the orbital moments against measurements.", "An element's sites are numbered as they come in the structure.", "The remaining notes are on the crystal's structure and ground state.", "r²SCAN can give a metal moments that are too large, or that the real one lacks, and can choose the wrong order."], "caution": "Some of these results are doubtful; see the notes after them.", "structure": {"cell": {"a": 3.525, "c": 14.084}, "sites": [["Fe", "1a", 0, 0, 0], ["Ni", "1c", 0.5, 0.5, 0], ["Ni", "1d", 0.5, 0.5, 0.5], ["Ni", "2h", 0.5, 0.5, 0.2496], ["Ni", "4i", 0, 0.5, 0.1231], ["Ni", "4i", 0, 0.5, 0.3747], ["Al", "1b", 0, 0, 0.5], ["Al", "2g", 0, 0, 0.2502]], "relaxed_in": "r²SCAN", "starting_structure": "a calculated one from the Alexandria database"}, "values": {"anisotropy_constant_MJ_per_m3": -0.08, "anisotropy_energy_meV_per_magnetic_atom": -0.015, "easy_plane_at_right_angles_to": "c", "direction_is_clear_of_the_k_point_error": true, "field_that_turns_it_out_of_the_plane_T": 0.37, "spin_magnetisation_T": 0.54, "orbital_moments_μB": {"spins along c": {"Fe": 0.05, "Ni1": 0.042, "Ni2": 0.018, "Ni3": 0.017, "Ni4": 0.035, "Ni5": 0.02}, "spins along a": {"Fe": 0.047, "Ni1": 0.039, "Ni2": 0.023, "Ni3": 0.022, "Ni4": 0.033, "Ni5": 0.019}}}, "ground_state": {"method": "r²SCAN", "program": "dft", "energy_above_hull_meV_per_atom": 0, "magnetic_order": "ferromagnetic"}, "notes_on_the_results": {"notes": ["Spin–orbit coupling is added to the collinear state by second variation. In r²SCAN the spin moments within atomic spheres are Fe 3.20, Ni1 0.74, Ni2 0.37, Ni3 0.39, Ni4 0.63, Ni5 0.35, Al1 −0.04, Al2 −0.04 μB. The magnetic atoms are taken to be those of Fe, Ni1 and Ni4.", "The spins lie in the plane at right angles to c. Along c they cost 0.0146 meV per magnetic atom more, so K = −0.080 MJ/m³, to within about 0.011 from the k-points and how they are summed.", "In meV per magnetic atom, the energy along a less that along c is made of +0.0010 from spin–orbit coupling in second variation with smearing, +0.0012 from removing the smearing and −0.0168 from the dipolar fields between the atoms (without a sample's shape). Half the change in each element's spin–orbit energy is Fe +0.0086, Ni −0.0075, Al −0.0001. That splits what two elements cause together equally between them, and would add up to the first part if second order were exact. The shares leave out what removing the smearing adds, so they are at best a rough guide to which element causes the anisotropy.", "Orbital moments are means over a site's atoms, projected on orthogonalised (Löwdin) atomic orbitals, in second variation, and positive where parallel to the atom's spin.", "As a magnet it has no easy axis, and so no magnetic hardness.", "The elements' parts nearly cancel, so second variation may be far off a self-consistent result.", "The dipolar part is summed over the spin density of the run without spin–orbit coupling. It leaves out each atom's field on itself, taking an atom to be all the points that lie nearest to it. With touching spheres as the atoms, it would be −0.0167 meV per magnetic atom, in place of −0.0168.", "In its projected form, r²SCAN sees the spin density only along the direction that is being tested, so a tilt of the spins away from that direction has no exchange field.", "The finest k-mesh has 2,904 points. The directions' energies are summed on it by tetrahedra, which have no smearing but converge more slowly with the k-mesh. The density, the spin and orbital moments and the elements' shares have a Gaussian smearing of 0.1 eV. The PAW data and the cutoff, of 561 eV, are the defaults of the DFT code."]}, "run_times": {"this_property": ["r²SCAN single point (16 atoms, 363 k-points, spin-polarised): 33 s on 8 vCPUs (Intel Xeon).", "NumPy and SciPy, dipolar sum over the spin density: 8 s on 8 vCPUs (Intel Xeon).", "r²SCAN single point with force-theorem magnetic anisotropy, continued from the converged state (16 atoms, 363 k-points, 2,904-point k-mesh for the non-self-consistent bands, spin-polarised): 5.7 min on 8 vCPUs (Intel Xeon).", "Together these used 51 vCPU-minutes."]}}